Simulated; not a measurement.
{"formula": "W2Te3Se", "space_group": "P-6m2", "property": "band gap under pressure", "method": {"name": "r²SCAN+rVV10, from cells of slightly less and more volume with the shape and atoms relaxed, at 0 K", "program": "dft", "known_error": "In our tests of r²SCAN on nine mostly stiff crystals without moments, the gap's dE/d ln V was on average 1.0 eV from the measured one and its dE/dP 7 meV per GPa, though a soft crystal's error per GPa can be many times that."}, "notes": ["Its molecules, chains or layers are only weakly bound to one another, so the modulus, and any slope per GPa, is rough.", "The remaining notes are on the crystal's structure and ground state.", "The ground state's two gaps alone don't show whether spin–orbit coupling has inverted the bands.", "With spin–orbit coupling a gap in r²SCAN+rVV10 is usually too narrow, unless the bands are inverted, so it needn't be nearer the real one than the gap without."], "caution": "Some of these results are doubtful; see the notes after them.", "values": {"gap_slope_with_pressure_meV_per_GPa": 29.0, "gap_slope_with_log_volume_eV": -1.02, "least_direct_gap_slope_with_log_volume_eV": -1.02, "hydrostatic_bulk_modulus_GPa": 35.3}, "structure": {"cell": {"a": 3.473, "c": 27.937}, "sites": [["W", "1a", 0, 0, 0], ["W", "1b", 0, 0, 0.5], ["W", "2h", "1/3", "2/3", 0.2433], ["Te", "2g", 0, 0, 0.1779], ["Te", "2g", 0, 0, 0.3086], ["Te", "2h", "1/3", "2/3", 0.4347], ["Se", "2h", "1/3", "2/3", 0.0576]], "relaxed_in": "r²SCAN+rVV10", "starting_structure": "a calculated one from the Alexandria database"}, "ground_state": {"method": "r²SCAN+rVV10", "program": "dft", "energy_above_hull_meV_per_atom": 49, "band_gap_eV": 0.34, "band_gap_with_spin_orbit_eV": 0.14, "magnetic_order": "none"}, "notes_on_the_results": {"notes": ["With 1% less and more volume (steps of 0.01 in ln V), and the shape and atoms relaxed, the pressure changes by +0.37 and −0.33 GPa, which is a bulk modulus of 35.3 GPa. Each 1% of volume changes a by 0.14% and c by 0.71%.", "The r²SCAN+rVV10 gap changes by +10 meV when squeezed and by −10 meV when stretched, so dE/d ln V is −1.02 eV and dE/dP is 29.0 meV per GPa.", "The gap stays direct, so the least direct gap has nearly the same slope.", "Spin–orbit coupling more than halves the gap in r²SCAN+rVV10, so these values, which leave it out, may be far off.", "The remaining notes are on the crystal's structure and ground state.", "Another structure of this formula, one from OQMD in space group Pm, lies 32 meV per atom below the crystal.", "In r²SCAN+rVV10, a gap as narrow as this crystal's is often half the real one, or less."]}, "run_times": {"this_property": ["r²SCAN+rVV10 relaxation in a fixed cell, 5 runs (12 atoms, 242 k-points): from 12 s (1 step) to 26 s (4 steps) on 16 vCPUs, summing to 89 s.", "r²SCAN+rVV10 single point with band energies, 2 runs (12 atoms, 162 k-points, bands at 33 k-points): 12 to 28 s each on 16 vCPUs.", "r²SCAN+rVV10 single point with band energies (12 atoms, 162 k-points, bands at 25 k-points): 16 s on 4 vCPUs (AMD EPYC).", "Together these used 35 vCPU-minutes."]}}